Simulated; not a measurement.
{"formula": "Ni5As", "space_group": "C2/m", "property": "relaxed structure and formation energy", "method": {"name": "r²SCAN", "program": "dft", "known_error": "On magnetic metals in our tests, it missed measured formation enthalpies by 0.08 eV per atom and volumes by 2% on average. Its competing phases and elements may have used any of our builds. Put on one zero, their energies agreed within 0.13 meV per atom in nine of ten, but about one magnetic run in fifty ended in another state."}, "notes": ["A learned potential took the relaxation's first steps, and DFT finished it. No distortion of lower symmetry was looked for, except any that an order of spins or orbitals brings, so the crystal may be unstable against one.", "The hull is built from a list of measured and predicted phases of these elements, in the same method. Most of those were relaxed by a learned potential and then loosely by DFT, which in a few left the potential's cell as it was.", "In our tests the cohesive energies of 22 transition metals missed by 0.4 eV per atom on average, and a compound carries its elements' errors in proportion.", "The states at the Fermi level are averaged over about 0.1 eV.", "A label such as Ni1 counts that element's sites, in the structure's order.", "The formation energy is relative to ferromagnetic fcc Ni and black As (not its usual form)."], "caution": "Some of these results are doubtful; see the notes after them.", "structure": {"cell": {"a": 7.797, "b": 3.571, "c": 4.977, "beta": 108.48}, "sites": [["Ni", "2a", 0, 0, 0], ["Ni", "4i", 0.3286, 0, 0.6704], ["Ni", "4i", 0.3367, 0, 0.1646], ["As", "2c", 0, 0, 0.5]], "relaxed_in": "r²SCAN", "before_relaxation": {"source": "a calculated one from the Alexandria database", "space_group": "C2/m", "cell": {"a": 7.851, "b": 3.61, "c": 5.035, "beta": 108.24}, "sites": [["Ni", "2a", 0, 0, 0], ["Ni", "4i", 0.3301, 0, 0.6702], ["Ni", "4i", 0.3354, 0, 0.1649], ["As", "2c", 0, 0, 0.5]]}}, "values": {"formation_energy_eV_per_atom": -0.064, "energy_above_hull_meV_per_atom": 64, "cohesive_energy_eV_per_atom": 4.42, "band_gap_eV": 0.0, "states_at_fermi_level_per_eV_per_atom": 0.99, "unenhanced_sommerfeld_coefficient_mJ_per_K2_per_mol_of_atoms": 2.34, "density_g_per_cm3": 9.31, "volume_Å3_per_atom": 10.95, "magnetic_order": "ferromagnetic", "kind_of_order_is_decided_in_this_method": false, "net_moment_μB_per_formula_unit": 1.85, "dimensions_of_bonding": 3, "is_polar": false, "nearest_neighbours_Å": {"Ni–As": 2.43, "Ni–Ni": 2.44}, "neighbours": {"Ni1": "10 Ni (4 at 2.48, 2 at 2.49 and 4 at 2.50 Å) and 2 As at 2.49 Å", "Ni2": "3 As (1 at 2.43 and 2 at 2.53 Å) and 9 Ni at 2.44 to 2.54 Å", "Ni3": "10 Ni at 2.44 to 2.54 Å and 2 As at 2.50 Å", "As": "12 Ni at 2.43 to 2.53 Å [AsNi₁₂ cuboctahedron]"}, "lowest_mixture_of_other_formulas": [{"formula": "Ni12As5", "space_group": "I4/m", "share_of_atoms": 0.567, "formation_energy_eV_per_atom": -0.224, "structure_is_by_analogy": true}, {"formula": "Ni", "share_of_atoms": 0.433}], "energy_above_that_mixture_meV_per_atom": 64}, "notes_on_the_results": {"notes": ["Through its 2 As, Ni1 shares corners with 22 Ni (Ni–As–Ni 60 to 180°). Through its 3 As, Ni2 shares edges with 5 Ni, and corners with 23 Ni (Ni–As–Ni 60 to 180°). Through its 2 As, Ni3 shares edges with 3 Ni, and corners with 16 Ni (Ni–As–Ni 60 to 180°).", "Another structure of this formula, one built by analogy with a form of Pd₅As, in space group C2/m too, lies 1 meV per atom below the crystal, which counts as a tie, and has nearly the same volume.", "The magnetic order is undecided, since the lowest states are too close to rank with confidence. DFT often gives a metal weak moments that the real one lacks, so this one's may not be real."]}, "run_times": {"relaxation_and_ground_state": ["The learned potential PET-OMat, first guess at the structure, which DFT may not use (6 atoms): 11 s on 4 vCPUs (AMD EPYC).", "r²SCAN single point, 9 runs (6 atoms): from 10 s (135 k-points, spin-polarised) to 47 s (720 k-points, spin-polarised, light settings) on 4 vCPUs (Intel Xeon), summing to 4.2 min.", "r²SCAN single point, 24 runs (spin-polarised): from 10 s (12 atoms, 360 k-points, light settings) to 34 s (12 atoms, 432 k-points, light settings) on 16 vCPUs, summing to 7.4 min.", "r²SCAN relaxation, 2 runs (spin-polarised, 6 steps): 15 s (6 atoms, 576 k-points) and 18 s (12 atoms, 288 k-points) on 16 vCPUs (AMD EPYC).", "r²SCAN single point with band energies, 2 runs (6 atoms, 1,568 k-points, spin-polarised): 24 s (bands at 462 k-points) and 26 s (bands at 463 k-points) on 16 vCPUs (AMD EPYC).", "Together these used 2.6 vCPU-hours."]}}